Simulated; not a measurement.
{"formula": "NbO2", "space_group": "P2_1/c", "property": "quasiparticle band gap", "method": {"name": "G₀W₀ from r²SCAN, without phonons or spin–orbit coupling, but for the values that name the coupling", "program": "dft", "known_error": "In our tests on 47 oxides of early transition metals, G₀W₀ from r²SCAN was nearly always too wide: by 0.3 eV on average against ten band gaps, and by 1.2 against 37 edges of absorption. With Ti, V or Cr that is probably partly because our basis is incomplete."}, "notes": ["For the gap with spin–orbit coupling, each band edge is moved as the coupling moves it in r²SCAN.", "The DFT code gives the quasiparticle levels, and our own scripts extrapolate them in plane waves and k-points and interpolate them onto a denser mesh of k-points.", "Coordinates of k are in the reciprocal axes of the conventional cell."], "values": {"band_gap_eV": 0.9, "gap_type": "indirect", "valence_top_at": "zone-boundary point k = (0.5, 0, 0)", "conduction_bottom_at": "zone-boundary point k = (0.5, 0.5, −0.5)", "least_direct_gap_eV": 1.24, "least_direct_gap_at": "Γ", "numerical_error_eV": 0.06, "quasiparticle_weight_at_valence_top": 0.69, "quasiparticle_weight_at_conduction_bottom": 0.73, "gap_between_the_same_states_in_r²SCAN_eV": 0.41, "gap_between_the_same_states_with_bare_exchange_eV": 6.6, "band_gap_with_spin_orbit_eV": 0.88, "least_direct_gap_with_spin_orbit_eV": 1.24}, "measured": ["Measured on NbO2 (I41/a): band gap 0.88 eV."], "structure": {"cell": {"a": 5.692, "b": 4.845, "c": 5.7, "beta": 116.53}, "sites": [["Nb", "4e", 0.2309, 0.0227, 0.2156], ["O", "4e", 0.1242, 0.7281, 0.404], ["O", "4e", 0.4045, 0.1997, 0.6083]], "relaxed_in": "r²SCAN", "starting_structure": "a calculated one from the Open Quantum Materials Database"}, "ground_state": {"method": "r²SCAN", "program": "dft", "energy_above_hull_meV_per_atom": 0, "band_gap_eV": 0.41, "magnetic_order": "none"}, "notes_on_the_results": {"notes": ["On 90 k-points, with the screening and the empty bands cut off at 100 eV, G₀W₀'s gap is an unconverged 0.80 eV. Extrapolating the mesh, from 48 and 90 points, changes that by −0.01 eV. Extrapolating the basis, by runs with harder PAW files and cutoffs of up to 260 eV on a coarser mesh, and by a remainder that is fitted to higher cutoffs in small cells, changes it by +0.10 eV. An edge lies between the mesh's points, where the correction is interpolated. The numerical error is about ±0.06 eV, mostly from the basis.", "Spin–orbit coupling changes r²SCAN's gap by under 0.02 eV."]}, "run_times": {"this_property": ["G₀W₀@r²SCAN quasiparticle energies with their ground state, 3 runs (12 atoms): from 15 s (48 k-points, 369 bands, 100 eV screening cutoff) to 28 s (8 k-points, 1,389 bands, 260 eV screening cutoff) on 16 vCPUs (AMD EPYC), summing to 67 s.", "G₀W₀@r²SCAN quasiparticle energies with their ground state, 3 runs (12 atoms, 8 k-points): from 11 s (369 bands, 100 eV screening cutoff) to 35 s (727 bands, 165 eV screening cutoff) on 4 vCPUs (AMD EPYC), summing to 67 s.", "r²SCAN single point with band energies (12 atoms, 160 k-points, bands at 45 k-points): 12 s on 4 vCPUs (AMD EPYC).", "r²SCAN+SOC single point with band energies (12 atoms, 96 k-points, with a search for the band edges over many further k-points): 13 s on 16 vCPUs (AMD EPYC).", "Together these used 27 vCPU-minutes."]}}